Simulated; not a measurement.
{"formula": "Ni2PdTe4", "space_group": "Fd-3m", "property": "Bader charges", "method": {"name": "r²SCAN, with Bader's analysis of the density", "program": "our DFT code", "known_error": "In our tests on over 100 crystals, our DFT code's and VASP's mean charges of an element differed by 0.01 e in the median, and by about 0.3 e at most, in perchlorates, where our DFT code's match a calculation with all the electrons."}, "notes": ["A Bader charge is not an oxidation state: in a salt it's usually smaller, and in an alloy it also counts how the atoms share the space.", "Our own script averages the atoms' charges, and gives any maximum of the density on a bond between two like atoms of a non-metal or metalloid to those atoms.", "Electrons between the atoms, as in an electride, count as an atom's unless the density has a maximum there.", "The values leave out spin–orbit coupling."], "caution": "The crystal's structure or ground state is in some doubt; see the notes after the results.", "values": {"mean_charges_e": {"Ni": 0.1, "Pd": -0.25, "Te": 0.01}, "mean_basin_volumes_Å3": {"Ni": 12.5, "Pd": 23.7, "Te": 28.0}}, "structure": {"origin_choice": 2, "cell": {"a": 10.877}, "sites": [["Ni", "16c", 0, 0, 0], ["Pd", "8b", 0.375, 0.375, 0.375], ["Te", "32e", 0.237, 0.237, 0.237]], "relaxed_in": "r²SCAN", "starting_structure": "a calculated one from the Alexandria database"}, "ground_state": {"method": "r²SCAN", "program": "our DFT code", "energy_above_hull_meV_per_atom": 0, "magnetic_order": "ferromagnetic"}, "notes_on_the_results": {"notes": ["The remaining notes are on the crystal's structure and ground state.", "DFT often gives a metal weak moments that the real one lacks, so this one's may not be real."]}, "run_times": {"this_property": ["Our DFT code, r²SCAN single point with Bader charges (14 atoms, 7×7×7 k-mesh, spin-polarised): 43 s on 16 vCPUs (AMD EPYC)."]}}